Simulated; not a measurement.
{"formula": "Ge11Si18As3", "space_group": "P1", "property": "vacancy", "of": {"defect": "As vacancy", "charge": 0}, "method": {"name": "r²SCAN supercell, relaxed in a fixed cell", "program": "dft", "known_error": "In 25 pure metals the vacancy's energy was 0.3 eV from the measured one on average and up to 1.1 eV off; no alloy or metallic compound was checked, and of magnetic compounds only two oxides, whose O vacancies were 0.3 and 0.9 eV too high."}, "notes": ["An element's sites are numbered in the order in which the structure lists them."], "values": {"formation_energy_with_its_atom_put_in_its_element_eV": null, "element_as": null, "change_of_net_moment_muB": null}, "structure": {"cell": {"a": 6.782, "b": 10.354, "c": 10.507, "alpha": 99.62, "beta": 103.78, "gamma": 101.62}, "sites": [["Ge", "1a", 0, 0, 0], ["Ge", "1a", -0.0027, 0.2534, 0.749], ["Ge", "1a", -0.0005, 0.6239, 0.8757], ["Ge", "1a", 0.3708, 0.5566, 0.5585], ["Ge", "1a", 0.3818, 0.0739, 0.054], ["Ge", "1a", 0.3807, 0.3176, 0.8161], ["Ge", "1a", 0.5011, 0.7502, 0.7556], ["Ge", "1a", 0.8527, 0.0557, 0.5627], ["Ge", "1a", 0.8748, 0.1917, 0.9375], ["Ge", "1a", 0.8898, 0.9359, 0.1939], ["Ge", "1a", 0.9008, 0.3194, 0.308], ["Si", "1a", -0.0077, 0.8709, 0.6268], ["Si", "1a", -0.0013, 0.7425, 0.2554], ["Si", "1a", 0.0201, 0.3816, 0.1241], ["Si", "1a", 0.3626, 0.9316, 0.6905], ["Si", "1a", 0.3663, 0.8069, 0.321], ["Si", "1a", 0.3787, 0.6856, 0.9374], ["Si", "1a", 0.3894, 0.4486, 0.1783], ["Si", "1a", 0.4776, 0.9869, 0.5115], ["Si", "1a", 0.4998, 0.1243, 0.8683], ["Si", "1a", 0.4957, 0.3704, 0.6292], ["Si", "1a", 0.5018, 0.6239, 0.3748], ["Si", "1a", 0.5131, 0.5087, 0.0036], ["Si", "1a", 0.8671, 0.436, 0.6803], ["Si", "1a", 0.8731, 0.6863, 0.4384], ["Si", "1a", 0.8766, 0.8118, 0.8106], ["Si", "1a", 0.8821, 0.5627, 0.0646], ["Si", "1a", 0.9824, 0.1221, 0.3848], ["Si", "1a", 0.9942, 0.5018, 0.5018], ["As", "1a", 0.3499, 0.1709, 0.4544], ["As", "1a", 0.4969, 0.8759, 0.1325], ["As", "1a", 0.5182, 0.2666, 0.2459]], "relaxed_in": "r²SCAN", "starting_structure": "a calculated one from the Open Quantum Materials Database"}, "ground_state": {"method": "r²SCAN", "program": "dft", "energy_above_hull_meV_per_atom": 87, "magnetic_order": "none"}, "notes_on_the_results": {"notes": ["Its energy isn't settled. It seems to shift the Fermi level of so small a supercell, which can make its energy far too high. In a supercell of 64 atoms that repeats every 11.1 Å, the calculation gave −0.47 eV for the vacancy on As2, against black As (space group Cmce, not its usual form). A lone vacancy's energy in this crystal may be very different, so nothing here counts as a value. A learned potential (PET-OMat) gave DFT its first guess."]}, "run_times": {"this_property": ["The learned potential PET-OMat, relaxations of a supercell with a vacancy (63 atoms, 3 defect positions): 63 s on 16 vCPUs (AMD EPYC).", "r²SCAN relaxation in a fixed cell, 7 runs (12 k-points): from 78 s (63 atoms, 6 steps) to 5.6 min (63 atoms, 20 steps) on 16 vCPUs (Intel Xeon), summing to 25 min.", "r²SCAN single point, 6 runs: from 35 s (32 atoms, 24 k-points) to 6.3 min (32 atoms, 300 k-points) on 16 vCPUs (Intel Xeon), summing to 14 min.", "Together these used 11 vCPU-hours.", "Its runs, timed or not, include those on the perfect crystal, but not any shared ones behind its element's energy."]}}